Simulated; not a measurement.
{"formula": "SnTe", "space_group": "Fm-3m", "property": "a first look at the mean thermal expansion and, from orthorhombic up, each axis's", "method": {"name": "quasi-harmonic phonons in a learned potential, starting from the crystal as relaxed in r²SCAN+rVV10", "program": "the learned potential PET-MAD", "settings": {"potential": "PET-MAD"}, "run_in": "PET-MAD", "in_general": "The potential, not DFT, relaxes the crystal, whose phonons are calculated with it pulled and pushed. Grüneisen's relation gives the expansion, at the volume of 0 K. A potential's phonons can change erratically with strain. Which axis expands most is often wrong. The potential gives the forces and stresses. Our own scripts relax the crystal and take its compliance and force constants by finite differences, phonopy interpolates those, and the scripts sum over the modes."}, "structure": {"cell": {"a": 6.33}, "sites": [["Sn", "4a", 0, 0, 0], ["Te", "4b", 0.5, 0.5, 0.5]], "relaxed_in": "r²SCAN+rVV10", "starting_structure": "a measured one from the Crystallography Open Database"}, "values": {"mean_linear_thermal_expansion_at_300_K_by_a_learned_potential_in_10⁻⁶/K": null, "mean_linear_thermal_expansion_from_300_to_1000_K_by_a_learned_potential_in_10⁻⁶/K": null, "mean_Grüneisen_parameter_at_300_K_by_a_learned_potential": null, "thermal_pressure_coefficient_at_300_K_by_a_learned_potential_in_MPa/K": null, "Reuss_bulk_modulus_at_300_K_by_a_learned_potential_in_GPa": null, "heat_capacity_at_constant_pressure_at_300_K_by_a_learned_potential_in_J/(K·mol_of_atoms)": null, "thermal_expansion_along_a_at_300_K_by_a_learned_potential_in_10⁻⁶/K": null, "thermal_expansion_along_b_at_300_K_by_a_learned_potential_in_10⁻⁶/K": null, "thermal_expansion_along_c_at_300_K_by_a_learned_potential_in_10⁻⁶/K": null}, "notes_on_the_results": {"notes": ["Thermal expansion, quasi-harmonic to first order, in the learned potential PET-MAD, which learned r²SCAN. The potential itself relaxed the crystal, to 32.56 Å³ per atom, and every value here is for that structure, which DFT didn't relax. The expansion isn't settled, since some modes change so steeply with strain that the approximation fails by 300 K, as it does near a soft mode or in a very anharmonic crystal. Taken at face value it gives a mean linear coefficient of 38.0 × 10⁻⁶/K. The numbers that follow may be far off, and aren't counted as results. The phonons are on a dense mesh, with the crystal pulled and pushed a little. It leaves out electrons, spins, defects, melting and other changes of phase, and any anharmonicity beyond the modes' shift with strain.", "At 300 K the mean linear coefficient is 38.0 × 10⁻⁶/K. The mean coefficient is 36.0 at 100 K, 37.7 at 200 K and 38.1 at 400 K. By 500 K its mean length has changed by over 1.7%, beyond which this first-order theory isn't trusted. At face value, and if the crystal stays solid, it gives an average of 38.2 from 300 to 1000 K, which isn't counted as a result. The modes and the stiffness are kept as at 0 K, so a real crystal's coefficient usually rises further when hot.", "At 300 K the coefficient is the mean Grüneisen parameter, 3.42, times the heat capacity, 1.25 J/(K cm³), over three times the bulk modulus, 37.6 GPa by Reuss's bound, all at the volume that zero-point motion gives at 0 K. The first two multiply to the thermal pressure coefficient, by which the pressure rises at fixed volume: 4.28 MPa/K.", "The lowest third of the modes, at 43 cm⁻¹ on average and with 61% of their kinetic energy on Sn, have a Grüneisen parameter of 6.05, and add 22.6 × 10⁻⁶/K to the mean coefficient. For the middle third (67 cm⁻¹, 53% on Sn) those are 2.35 and 8.7, and for the highest (99 cm⁻¹, 64% on Te) 1.82 and 6.7.", "Zero-point motion changes the static crystal's volume by +0.45%, and warming to 300 K by a further +3.06%. That takes the bulk modulus from the static crystal's 38.0 GPa to 34.7. The heat capacity at 300 K is 24.7 J/(K·mol of atoms) at constant volume, and 27.6 at constant pressure."]}, "run_times": {"this_calculation": ["The learned potential PET-MAD, relaxation (2 atoms): 12 s on 4 vCPUs (AMD EPYC).", "The learned potential PET-MAD, relaxation, and quasi-harmonic phonons in supercells (2-atom unit cell): 34 s on 4 vCPUs (AMD EPYC).", "Together these used 3.1 vCPU-minutes."]}}